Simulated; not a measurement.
{"series": "A film of polar (Pca2₁) Hf₀.₅Zr₀.₅O₂ (111), 6 cation planes thick, at the polar bulk's lattice, between Pt(111) electrodes", "what_changes": "the amount of O at the top face", "about": "These values are gathered from the members' own records, and the series may have further members that aren't given here. A pair of members is compared in the methods that have both. The methods disagree on it if two put it in opposite orders, each by more than any stated margin, and it's otherwise too close to tell if one is within that margin. Signs are counted likewise. A percentage is null where the mean size is within the margin. Agreement between methods doesn't show that they're right.", "quantities": [{"quantity": "the electron barrier at the top electrode, with the polarisation pointing towards it, with HSE06's band edges, in eV", "methods_and_checks": ["Each is a shorted, periodic stack at 0 K, relaxed in r²SCAN+rVV10 in VASP from one domain, with interfaces that the learned potential PET-MAD proposed. The other methods are single points on that structure. The electrodes are strained onto the film, by amounts and in cells that can differ between members. An alloy is one ordered arrangement. A stack with an electrode of pure Fe, Co or Ni has collinear spin, and any other has no spin, even if it's magnetic. A barrier is the distance from the Fermi level to the film's band edge, extrapolated to its outermost cations along the straight line of the electrostatic potential at its middle's atoms, whose slope is the field. In a polar (001) fluorite that line is fitted with a tail from each face, which falls to 31% a plane, so its field is the one that the middle would have without the faces' distortions. The values with HSE06's edges are r²SCAN+rVV10's, moved by HSE06's shift of the edge in the film's bulk, so for one bulk their changes are r²SCAN+rVV10's own. These ideal interfaces miss our marks against measured ones, which are rough, oxidised and full of defects. Our 52 barriers with HSE06's edges are a mean of 0.6 eV (28%) off, counting three that we couldn't calculate as wholly wrong, and their changes between electrodes 0.47 eV (94%), with 71% of signs right. In GaN the Fermi level always came out too near the valence band, by up to 1.2 eV. In our own tests, HSE06 in the whole stack differed from its edges alone by a mean of 0.15 eV, and by up to 0.7 (25%). An electrode twice as thick moved two stacks' barriers by up to 0.07 eV (3%), and Quantum ESPRESSO matched VASP's PBEsol barriers to a mean of 0.01 eV (under 1%). Faces of nearly the same energy can have very different barriers, and the search can miss a lower one. Between HfO₂, Hf₀.₅Zr₀.₅O₂ and ZrO₂ on one electrode, beyond the usual shift between those films, 30% of the barriers differed by over 0.25 eV (14% of their mean), and the worst by 2.5 eV, which can reverse the change on switching. So such a difference may come from the face that was found, and not from the film or electrode."], "members": [{"member": "1 O removed for each outermost cation", "note": "It has doubts on a distorted electrode.", "HSE06's edges on r²SCAN+rVV10's line-up": 1.62}, {"member": "1/2 O removed for each outermost cation", "note": "It has doubts on a distorted electrode.", "HSE06's edges on r²SCAN+rVV10's line-up": 2.59}, {"member": "no change", "note": "It has doubts on a distorted electrode.", "HSE06's edges on r²SCAN+rVV10's line-up": 2.83}, {"member": "1/2 O added for each outermost cation", "note": "The film is reconstructed at the face that the polarisation points towards, which can move a barrier by several tenths of an eV. It has doubts on a distorted electrode and the k-mesh.", "HSE06's edges on r²SCAN+rVV10's line-up": 4.01}, {"member": "1 O added for each outermost cation", "note": "It has doubts on a distorted electrode and the k-mesh.", "HSE06's edges on r²SCAN+rVV10's line-up": 3.78}]}, {"quantity": "the electron barrier at the top electrode, with the polarisation pointing towards it, in eV", "methods_and_checks": ["Each is a shorted, periodic stack at 0 K, relaxed in r²SCAN+rVV10 in VASP from one domain, with interfaces that the learned potential PET-MAD proposed. The other methods are single points on that structure. The electrodes are strained onto the film, by amounts and in cells that can differ between members. An alloy is one ordered arrangement. A stack with an electrode of pure Fe, Co or Ni has collinear spin, and any other has no spin, even if it's magnetic. A barrier is the distance from the Fermi level to the film's band edge, extrapolated to its outermost cations along the straight line of the electrostatic potential at its middle's atoms, whose slope is the field. In a polar (001) fluorite that line is fitted with a tail from each face, which falls to 31% a plane, so its field is the one that the middle would have without the faces' distortions. These ideal interfaces miss our marks against measured ones, which are rough, oxidised and full of defects. Our 52 barriers with HSE06's edges are a mean of 0.6 eV (28%) off, counting three that we couldn't calculate as wholly wrong, and their changes between electrodes 0.47 eV (94%), with 71% of signs right. In GaN the Fermi level always came out too near the valence band, by up to 1.2 eV. In our own tests, HSE06 in the whole stack differed from its edges alone by a mean of 0.15 eV, and by up to 0.7 (25%). An electrode twice as thick moved two stacks' barriers by up to 0.07 eV (3%), and Quantum ESPRESSO matched VASP's PBEsol barriers to a mean of 0.01 eV (under 1%). Faces of nearly the same energy can have very different barriers, and the search can miss a lower one. Between HfO₂, Hf₀.₅Zr₀.₅O₂ and ZrO₂ on one electrode, beyond the usual shift between those films, 30% of the barriers differed by over 0.25 eV (14% of their mean), and the worst by 2.5 eV, which can reverse the change on switching. So such a difference may come from the face that was found, and not from the film or electrode."], "members": [{"member": "1 O removed for each outermost cation", "note": "It has doubts on a distorted electrode.", "r²SCAN+rVV10": 1.2, "PBEsol": 1.03, "LDA": 0.98, "RPBE": 1.09, "TASK": 1.44}, {"member": "1/2 O removed for each outermost cation", "note": "It has doubts on a distorted electrode.", "r²SCAN+rVV10": 2.17, "PBEsol": 1.89, "LDA": 1.83, "RPBE": 1.96, "TASK": 2.56}, {"member": "no change", "note": "It has doubts on a distorted electrode.", "r²SCAN+rVV10": 2.41, "PBEsol": 2.1, "LDA": 2.05, "RPBE": 2.17, "TASK": 2.86}, {"member": "1/2 O added for each outermost cation", "note": "The film is reconstructed at the face that the polarisation points towards, which can move a barrier by several tenths of an eV. It has doubts on a distorted electrode and the k-mesh.", "r²SCAN+rVV10": 3.59, "PBEsol": 3.16, "LDA": 3.11, "RPBE": 3.25, "TASK": 4.2}, {"member": "1 O added for each outermost cation", "note": "It has doubts on a distorted electrode and the k-mesh.", "r²SCAN+rVV10": 3.36, "PBEsol": 2.94, "LDA": 2.89, "RPBE": 3.03, "TASK": 3.96}], "agreement": {"margin": 0.05, "all methods": {"on_each_member's_sign": {"agree": 5, "disagree": 0}, "on_each_pair's_order": {"agree": 10, "disagree": 0}}, "PBEsol against r²SCAN+rVV10": {"on_each_member's_sign": {"agree": 5, "disagree": 0}, "on_each_pair's_order": {"agree": 10, "disagree": 0}, "mean_difference": -0.322, "mean_absolute_difference_as_percent_of_the_mean_size": 12.6, "mean_absolute_difference_in_changes_between_members_as_percent_of_their_mean_size": 11.1}, "LDA against r²SCAN+rVV10": {"on_each_member's_sign": {"agree": 5, "disagree": 0}, "on_each_pair's_order": {"agree": 10, "disagree": 0}, "mean_difference": -0.374, "mean_absolute_difference_as_percent_of_the_mean_size": 14.7, "mean_absolute_difference_in_changes_between_members_as_percent_of_their_mean_size": 10.9}, "RPBE against r²SCAN+rVV10": {"on_each_member's_sign": {"agree": 5, "disagree": 0}, "on_each_pair's_order": {"agree": 10, "disagree": 0}, "mean_difference": -0.246, "mean_absolute_difference_as_percent_of_the_mean_size": 9.7, "mean_absolute_difference_in_changes_between_members_as_percent_of_their_mean_size": 9.7}, "TASK against r²SCAN+rVV10": {"on_each_member's_sign": {"agree": 5, "disagree": 0}, "on_each_pair's_order": {"agree": 10, "disagree": 0}, "mean_difference": 0.458, "mean_absolute_difference_as_percent_of_the_mean_size": 18.0, "mean_absolute_difference_in_changes_between_members_as_percent_of_their_mean_size": 15.9}}}, {"quantity": "the electron barrier at the top electrode, with the polarisation pointing away from it, with HSE06's band edges, in eV", "methods_and_checks": ["Each is a shorted, periodic stack at 0 K, relaxed in r²SCAN+rVV10 in VASP from one domain, with interfaces that the learned potential PET-MAD proposed. The other methods are single points on that structure. The electrodes are strained onto the film, by amounts and in cells that can differ between members. An alloy is one ordered arrangement. A stack with an electrode of pure Fe, Co or Ni has collinear spin, and any other has no spin, even if it's magnetic. A barrier is the distance from the Fermi level to the film's band edge, extrapolated to its outermost cations along the straight line of the electrostatic potential at its middle's atoms, whose slope is the field. In a polar (001) fluorite that line is fitted with a tail from each face, which falls to 31% a plane, so its field is the one that the middle would have without the faces' distortions. The values with HSE06's edges are r²SCAN+rVV10's, moved by HSE06's shift of the edge in the film's bulk, so for one bulk their changes are r²SCAN+rVV10's own. These ideal interfaces miss our marks against measured ones, which are rough, oxidised and full of defects. Our 52 barriers with HSE06's edges are a mean of 0.6 eV (28%) off, counting three that we couldn't calculate as wholly wrong, and their changes between electrodes 0.47 eV (94%), with 71% of signs right. In GaN the Fermi level always came out too near the valence band, by up to 1.2 eV. In our own tests, HSE06 in the whole stack differed from its edges alone by a mean of 0.15 eV, and by up to 0.7 (25%). An electrode twice as thick moved two stacks' barriers by up to 0.07 eV (3%), and Quantum ESPRESSO matched VASP's PBEsol barriers to a mean of 0.01 eV (under 1%). Faces of nearly the same energy can have very different barriers, and the search can miss a lower one. Between HfO₂, Hf₀.₅Zr₀.₅O₂ and ZrO₂ on one electrode, beyond the usual shift between those films, 30% of the barriers differed by over 0.25 eV (14% of their mean), and the worst by 2.5 eV, which can reverse the change on switching. So such a difference may come from the face that was found, and not from the film or electrode."], "members": [{"member": "1 O removed for each outermost cation", "note": "It has doubts on a distorted electrode.", "HSE06's edges on r²SCAN+rVV10's line-up": 2.04}, {"member": "1/2 O removed for each outermost cation", "note": "It has doubts on a distorted electrode.", "HSE06's edges on r²SCAN+rVV10's line-up": 2.53}, {"member": "no change", "note": "It has doubts on a distorted electrode.", "HSE06's edges on r²SCAN+rVV10's line-up": 2.82}, {"member": "1/2 O added for each outermost cation", "note": "The film is reconstructed at the face that the polarisation points towards, which can move a barrier by several tenths of an eV. It has doubts on a distorted electrode and the k-mesh.", "HSE06's edges on r²SCAN+rVV10's line-up": 3.62}, {"member": "1 O added for each outermost cation", "note": "It has doubts on a distorted electrode and the k-mesh.", "HSE06's edges on r²SCAN+rVV10's line-up": 3.48}]}, {"quantity": "the electron barrier at the top electrode, with the polarisation pointing away from it, in eV", "methods_and_checks": ["Each is a shorted, periodic stack at 0 K, relaxed in r²SCAN+rVV10 in VASP from one domain, with interfaces that the learned potential PET-MAD proposed. The other methods are single points on that structure. The electrodes are strained onto the film, by amounts and in cells that can differ between members. An alloy is one ordered arrangement. A stack with an electrode of pure Fe, Co or Ni has collinear spin, and any other has no spin, even if it's magnetic. A barrier is the distance from the Fermi level to the film's band edge, extrapolated to its outermost cations along the straight line of the electrostatic potential at its middle's atoms, whose slope is the field. In a polar (001) fluorite that line is fitted with a tail from each face, which falls to 31% a plane, so its field is the one that the middle would have without the faces' distortions. These ideal interfaces miss our marks against measured ones, which are rough, oxidised and full of defects. Our 52 barriers with HSE06's edges are a mean of 0.6 eV (28%) off, counting three that we couldn't calculate as wholly wrong, and their changes between electrodes 0.47 eV (94%), with 71% of signs right. In GaN the Fermi level always came out too near the valence band, by up to 1.2 eV. In our own tests, HSE06 in the whole stack differed from its edges alone by a mean of 0.15 eV, and by up to 0.7 (25%). An electrode twice as thick moved two stacks' barriers by up to 0.07 eV (3%), and Quantum ESPRESSO matched VASP's PBEsol barriers to a mean of 0.01 eV (under 1%). Faces of nearly the same energy can have very different barriers, and the search can miss a lower one. Between HfO₂, Hf₀.₅Zr₀.₅O₂ and ZrO₂ on one electrode, beyond the usual shift between those films, 30% of the barriers differed by over 0.25 eV (14% of their mean), and the worst by 2.5 eV, which can reverse the change on switching. So such a difference may come from the face that was found, and not from the film or electrode."], "members": [{"member": "1 O removed for each outermost cation", "note": "It has doubts on a distorted electrode.", "r²SCAN+rVV10": 1.62, "PBEsol": 1.41, "LDA": 1.36, "RPBE": 1.46, "TASK": 1.91}, {"member": "1/2 O removed for each outermost cation", "note": "It has doubts on a distorted electrode.", "r²SCAN+rVV10": 2.11, "PBEsol": 1.83, "LDA": 1.77, "RPBE": 1.89, "TASK": 2.5}, {"member": "no change", "note": "It has doubts on a distorted electrode.", "r²SCAN+rVV10": 2.4, "PBEsol": 2.09, "LDA": 2.04, "RPBE": 2.15, "TASK": 2.86}, {"member": "1/2 O added for each outermost cation", "note": "The film is reconstructed at the face that the polarisation points towards, which can move a barrier by several tenths of an eV. It has doubts on a distorted electrode and the k-mesh.", "r²SCAN+rVV10": 3.2, "PBEsol": 2.81, "LDA": 2.76, "RPBE": 2.88, "TASK": 3.76}, {"member": "1 O added for each outermost cation", "note": "It has doubts on a distorted electrode and the k-mesh.", "r²SCAN+rVV10": 3.06, "PBEsol": 2.67, "LDA": 2.63, "RPBE": 2.75, "TASK": 3.62}], "agreement": {"margin": 0.05, "all methods": {"on_each_member's_sign": {"agree": 5, "disagree": 0}, "on_each_pair's_order": {"agree": 10, "disagree": 0}}, "PBEsol against r²SCAN+rVV10": {"on_each_member's_sign": {"agree": 5, "disagree": 0}, "on_each_pair's_order": {"agree": 10, "disagree": 0}, "mean_difference": -0.316, "mean_absolute_difference_as_percent_of_the_mean_size": 12.8, "mean_absolute_difference_in_changes_between_members_as_percent_of_their_mean_size": 11.4}, "LDA against r²SCAN+rVV10": {"on_each_member's_sign": {"agree": 5, "disagree": 0}, "on_each_pair's_order": {"agree": 10, "disagree": 0}, "mean_difference": -0.366, "mean_absolute_difference_as_percent_of_the_mean_size": 14.8, "mean_absolute_difference_in_changes_between_members_as_percent_of_their_mean_size": 10.9}, "RPBE against r²SCAN+rVV10": {"on_each_member's_sign": {"agree": 5, "disagree": 0}, "on_each_pair's_order": {"agree": 10, "disagree": 0}, "mean_difference": -0.252, "mean_absolute_difference_as_percent_of_the_mean_size": 10.2, "mean_absolute_difference_in_changes_between_members_as_percent_of_their_mean_size": 10.0}, "TASK against r²SCAN+rVV10": {"on_each_member's_sign": {"agree": 5, "disagree": 0}, "on_each_pair's_order": {"agree": 10, "disagree": 0}, "mean_difference": 0.452, "mean_absolute_difference_as_percent_of_the_mean_size": 18.2, "mean_absolute_difference_in_changes_between_members_as_percent_of_their_mean_size": 17.3}}}, {"quantity": "the upward polarisation in the film's middle, as a share of the bulk's at the same strain, after relaxing from the upward state", "methods_and_checks": ["Each is a shorted, periodic stack at 0 K, relaxed in r²SCAN+rVV10 in VASP from one domain, with interfaces that the learned potential PET-MAD proposed. The other methods are single points on that structure. The electrodes are strained onto the film, by amounts and in cells that can differ between members. An alloy is one ordered arrangement. A stack with an electrode of pure Fe, Co or Ni has collinear spin, and any other has no spin, even if it's magnetic. The barriers' changes on switching also miss our mark. Eight are a mean of 0.7 eV (130%) from measured ones, which is worse than guessing no change. SrRuO₃'s screening length on BaTiO₃ is 2.1 and 3.4 times two measured ones. An electrode twice as thick moved two stacks' changes by 0.05 eV (14 and 10%). Faces of nearly the same energy can have very different barriers, and the search can miss a lower one. Between HfO₂, Hf₀.₅Zr₀.₅O₂ and ZrO₂ on one electrode, beyond the usual shift between those films, 30% of the barriers differed by over 0.25 eV (14% of their mean), and the worst by 2.5 eV, which can reverse the change on switching. So such a difference may come from the face that was found, and not from the film or electrode."], "members": [{"member": "1 O removed for each outermost cation", "note": "It has doubts on a distorted electrode.", "r²SCAN+rVV10": 0.59}, {"member": "1/2 O removed for each outermost cation", "note": "It has doubts on a distorted electrode.", "r²SCAN+rVV10": 0.93}, {"member": "no change", "note": "It has doubts on a distorted electrode.", "r²SCAN+rVV10": 1.0}, {"member": "1/2 O added for each outermost cation", "note": "The film is reconstructed at the face that the polarisation points towards, which can move a barrier by several tenths of an eV. It has doubts on a distorted electrode and the k-mesh.", "r²SCAN+rVV10": 1.41}, {"member": "1 O added for each outermost cation", "note": "It has doubts on a distorted electrode and the k-mesh.", "r²SCAN+rVV10": 1.25}]}, {"quantity": "the downward polarisation in the film's middle, as a share of the bulk's at the same strain, after relaxing from the downward state", "methods_and_checks": ["Each is a shorted, periodic stack at 0 K, relaxed in r²SCAN+rVV10 in VASP from one domain, with interfaces that the learned potential PET-MAD proposed. The other methods are single points on that structure. The electrodes are strained onto the film, by amounts and in cells that can differ between members. An alloy is one ordered arrangement. A stack with an electrode of pure Fe, Co or Ni has collinear spin, and any other has no spin, even if it's magnetic. The barriers' changes on switching also miss our mark. Eight are a mean of 0.7 eV (130%) from measured ones, which is worse than guessing no change. SrRuO₃'s screening length on BaTiO₃ is 2.1 and 3.4 times two measured ones. An electrode twice as thick moved two stacks' changes by 0.05 eV (14 and 10%). Faces of nearly the same energy can have very different barriers, and the search can miss a lower one. Between HfO₂, Hf₀.₅Zr₀.₅O₂ and ZrO₂ on one electrode, beyond the usual shift between those films, 30% of the barriers differed by over 0.25 eV (14% of their mean), and the worst by 2.5 eV, which can reverse the change on switching. So such a difference may come from the face that was found, and not from the film or electrode."], "members": [{"member": "1 O removed for each outermost cation", "note": "It has doubts on a distorted electrode.", "r²SCAN+rVV10": 1.24}, {"member": "1/2 O removed for each outermost cation", "note": "It has doubts on a distorted electrode.", "r²SCAN+rVV10": 1.04}, {"member": "1/2 O added for each outermost cation", "note": "The film is reconstructed at the face that the polarisation points towards, which can move a barrier by several tenths of an eV. It has doubts on a distorted electrode and the k-mesh.", "r²SCAN+rVV10": 0.73}, {"member": "1 O added for each outermost cation", "note": "It has doubts on a distorted electrode and the k-mesh.", "r²SCAN+rVV10": 0.77}]}, {"quantity": "the top electrode's electron barrier with the polarisation pointing away from it, less that with it pointing towards it, in eV", "methods_and_checks": ["Each is a shorted, periodic stack at 0 K, relaxed in r²SCAN+rVV10 in VASP from one domain, with interfaces that the learned potential PET-MAD proposed. The other methods are single points on that structure. The electrodes are strained onto the film, by amounts and in cells that can differ between members. An alloy is one ordered arrangement. A stack with an electrode of pure Fe, Co or Ni has collinear spin, and any other has no spin, even if it's magnetic. A barrier is the distance from the Fermi level to the film's band edge, extrapolated to its outermost cations along the straight line of the electrostatic potential at its middle's atoms, whose slope is the field. In a polar (001) fluorite that line is fitted with a tail from each face, which falls to 31% a plane, so its field is the one that the middle would have without the faces' distortions. A cubic electrode on a perovskite starts from one registry in both polarities, and otherwise each polarity has its own lowest interfaces. A change in their bonding can outweigh the imperfect screening, and reverse the sign. The barriers' changes on switching also miss our mark. Eight are a mean of 0.7 eV (130%) from measured ones, which is worse than guessing no change. SrRuO₃'s screening length on BaTiO₃ is 2.1 and 3.4 times two measured ones. An electrode twice as thick moved two stacks' changes by 0.05 eV (14 and 10%). Faces of nearly the same energy can have very different barriers, and the search can miss a lower one. Between HfO₂, Hf₀.₅Zr₀.₅O₂ and ZrO₂ on one electrode, beyond the usual shift between those films, 30% of the barriers differed by over 0.25 eV (14% of their mean), and the worst by 2.5 eV, which can reverse the change on switching. So such a difference may come from the face that was found, and not from the film or electrode."], "members": [{"member": "1 O removed for each outermost cation", "note": "It has doubts on a distorted electrode.", "r²SCAN+rVV10": 0.42, "PBEsol": 0.38, "LDA": 0.38, "RPBE": 0.38, "TASK": 0.47}, {"member": "1/2 O removed for each outermost cation", "note": "It has doubts on a distorted electrode.", "r²SCAN+rVV10": -0.06, "PBEsol": -0.06, "LDA": -0.06, "RPBE": -0.07, "TASK": -0.05}, {"member": "no change", "note": "It has doubts on a distorted electrode.", "r²SCAN+rVV10": -0.01, "PBEsol": -0.01, "LDA": -0.01, "RPBE": -0.01, "TASK": 0.01}, {"member": "1/2 O added for each outermost cation", "note": "The film is reconstructed at the face that the polarisation points towards, which can move a barrier by several tenths of an eV. It has doubts on a distorted electrode and the k-mesh.", "r²SCAN+rVV10": -0.39, "PBEsol": -0.36, "LDA": -0.36, "RPBE": -0.36, "TASK": -0.44}, {"member": "1 O added for each outermost cation", "note": "It has doubts on a distorted electrode and the k-mesh.", "r²SCAN+rVV10": -0.3, "PBEsol": -0.26, "LDA": -0.26, "RPBE": -0.28, "TASK": -0.34}], "agreement": {"margin": 0.05, "all methods": {"on_each_member's_sign": {"agree": 3, "disagree": 0, "too_close_to_tell": 2}, "on_each_pair's_order": {"agree": 9, "disagree": 0, "too_close_to_tell": 1}}, "PBEsol against r²SCAN+rVV10": {"on_each_member's_sign": {"agree": 4, "disagree": 0, "too_close_to_tell": 1}, "on_each_pair's_order": {"agree": 9, "disagree": 0, "too_close_to_tell": 1}, "mean_difference": 0.006, "mean_absolute_difference_as_percent_of_the_mean_size": 9.3, "mean_absolute_difference_in_changes_between_members_as_percent_of_their_mean_size": 9.9}, "LDA against r²SCAN+rVV10": {"on_each_member's_sign": {"agree": 4, "disagree": 0, "too_close_to_tell": 1}, "on_each_pair's_order": {"agree": 9, "disagree": 0, "too_close_to_tell": 1}, "mean_difference": 0.006, "mean_absolute_difference_as_percent_of_the_mean_size": 9.3, "mean_absolute_difference_in_changes_between_members_as_percent_of_their_mean_size": 9.9}, "RPBE against r²SCAN+rVV10": {"on_each_member's_sign": {"agree": 4, "disagree": 0, "too_close_to_tell": 1}, "on_each_pair's_order": {"agree": 9, "disagree": 0, "too_close_to_tell": 1}, "mean_difference": 0.0, "mean_absolute_difference_as_percent_of_the_mean_size": 8.5, "mean_absolute_difference_in_changes_between_members_as_percent_of_their_mean_size": 8.9}, "TASK against r²SCAN+rVV10": {"on_each_member's_sign": {"agree": 3, "disagree": 0, "too_close_to_tell": 2}, "on_each_pair's_order": {"agree": 9, "disagree": 0, "too_close_to_tell": 1}, "mean_difference": -0.002, "mean_absolute_difference_as_percent_of_the_mean_size": 14.4, "mean_absolute_difference_in_changes_between_members_as_percent_of_their_mean_size": 13.6}}}, {"quantity": "the top electrode's effective screening length, in Å", "methods_and_checks": ["Each is a shorted, periodic stack at 0 K, relaxed in r²SCAN+rVV10 in VASP from one domain, with interfaces that the learned potential PET-MAD proposed. The other methods are single points on that structure. The electrodes are strained onto the film, by amounts and in cells that can differ between members. An alloy is one ordered arrangement. A stack with an electrode of pure Fe, Co or Ni has collinear spin, and any other has no spin, even if it's magnetic. A barrier is the distance from the Fermi level to the film's band edge, extrapolated to its outermost cations along the straight line of the electrostatic potential at its middle's atoms, whose slope is the field. In a polar (001) fluorite that line is fitted with a tail from each face, which falls to 31% a plane, so its field is the one that the middle would have without the faces' distortions. The effective screening length is ε₀ times the barrier's change on switching, over the displacement field's. A cubic electrode on a perovskite starts from one registry in both polarities, and otherwise each polarity has its own lowest interfaces. A change in their bonding can outweigh the imperfect screening, and reverse the sign. The barriers' changes on switching also miss our mark. Eight are a mean of 0.7 eV (130%) from measured ones, which is worse than guessing no change. SrRuO₃'s screening length on BaTiO₃ is 2.1 and 3.4 times two measured ones. An electrode twice as thick moved two stacks' changes by 0.05 eV (14 and 10%). Faces of nearly the same energy can have very different barriers, and the search can miss a lower one. Between HfO₂, Hf₀.₅Zr₀.₅O₂ and ZrO₂ on one electrode, beyond the usual shift between those films, 30% of the barriers differed by over 0.25 eV (14% of their mean), and the worst by 2.5 eV, which can reverse the change on switching. So such a difference may come from the face that was found, and not from the film or electrode."], "members": [{"member": "1 O removed for each outermost cation", "note": "It has doubts on a distorted electrode.", "r²SCAN+rVV10": 0.064}, {"member": "1/2 O removed for each outermost cation", "note": "It has doubts on a distorted electrode.", "r²SCAN+rVV10": -0.008}, {"member": "no change", "note": "It has doubts on a distorted electrode.", "r²SCAN+rVV10": -0.002}, {"member": "1/2 O added for each outermost cation", "note": "The film is reconstructed at the face that the polarisation points towards, which can move a barrier by several tenths of an eV. It has doubts on a distorted electrode and the k-mesh.", "r²SCAN+rVV10": -0.05}, {"member": "1 O added for each outermost cation", "note": "It has doubts on a distorted electrode and the k-mesh.", "r²SCAN+rVV10": -0.041}]}, {"quantity": "the built-in voltage, as the top's electron barrier less the bottom's at no displacement field, in V", "methods_and_checks": ["Each is a shorted, periodic stack at 0 K, relaxed in r²SCAN+rVV10 in VASP from one domain, with interfaces that the learned potential PET-MAD proposed. The other methods are single points on that structure. The electrodes are strained onto the film, by amounts and in cells that can differ between members. An alloy is one ordered arrangement. A stack with an electrode of pure Fe, Co or Ni has collinear spin, and any other has no spin, even if it's magnetic. A barrier is the distance from the Fermi level to the film's band edge, extrapolated to its outermost cations along the straight line of the electrostatic potential at its middle's atoms, whose slope is the field. In a polar (001) fluorite that line is fitted with a tail from each face, which falls to 31% a plane, so its field is the one that the middle would have without the faces' distortions. The four built-in voltages that we checked against measurements were a mean of 1.3 V (about 190%) off, and two had the wrong sign. Faces of nearly the same energy can have very different barriers, and the search can miss a lower one. Between HfO₂, Hf₀.₅Zr₀.₅O₂ and ZrO₂ on one electrode, beyond the usual shift between those films, 30% of the barriers differed by over 0.25 eV (14% of their mean), and the worst by 2.5 eV, which can reverse the change on switching. So such a difference may come from the face that was found, and not from the film or electrode."], "members": [{"member": "1 O removed for each outermost cation", "note": "It has doubts on a distorted electrode.", "r²SCAN+rVV10": -0.92, "PBEsol": -0.82, "LDA": -0.81, "RPBE": -0.81, "TASK": -1.1}, {"member": "1/2 O removed for each outermost cation", "note": "It has doubts on a distorted electrode.", "r²SCAN+rVV10": -0.23, "PBEsol": -0.21, "LDA": -0.21, "RPBE": -0.21, "TASK": -0.29}, {"member": "1/2 O added for each outermost cation", "note": "The film is reconstructed at the face that the polarisation points towards, which can move a barrier by several tenths of an eV. It has doubts on a distorted electrode and the k-mesh.", "r²SCAN+rVV10": 0.82, "PBEsol": 0.73, "LDA": 0.73, "RPBE": 0.75, "TASK": 0.93}, {"member": "1 O added for each outermost cation", "note": "It has doubts on a distorted electrode and the k-mesh.", "r²SCAN+rVV10": 0.69, "PBEsol": 0.6, "LDA": 0.6, "RPBE": 0.62, "TASK": 0.79}], "agreement": {"margin": 0.05, "all methods": {"on_each_member's_sign": {"agree": 4, "disagree": 0}, "on_each_pair's_order": {"agree": 6, "disagree": 0}}, "PBEsol against r²SCAN+rVV10": {"on_each_member's_sign": {"agree": 4, "disagree": 0}, "on_each_pair's_order": {"agree": 6, "disagree": 0}, "mean_difference": -0.015, "mean_absolute_difference_as_percent_of_the_mean_size": 11.3, "mean_absolute_difference_in_changes_between_members_as_percent_of_their_mean_size": 11.1}, "LDA against r²SCAN+rVV10": {"on_each_member's_sign": {"agree": 4, "disagree": 0}, "on_each_pair's_order": {"agree": 6, "disagree": 0}, "mean_difference": -0.0125, "mean_absolute_difference_as_percent_of_the_mean_size": 11.7, "mean_absolute_difference_in_changes_between_members_as_percent_of_their_mean_size": 11.6}, "RPBE against r²SCAN+rVV10": {"on_each_member's_sign": {"agree": 4, "disagree": 0}, "on_each_pair's_order": {"agree": 6, "disagree": 0}, "mean_difference": -0.0025, "mean_absolute_difference_as_percent_of_the_mean_size": 10.2, "mean_absolute_difference_in_changes_between_members_as_percent_of_their_mean_size": 10.3}, "TASK against r²SCAN+rVV10": {"on_each_member's_sign": {"agree": 4, "disagree": 0}, "on_each_pair's_order": {"agree": 6, "disagree": 0}, "mean_difference": -0.0075, "mean_absolute_difference_as_percent_of_the_mean_size": 16.9, "mean_absolute_difference_in_changes_between_members_as_percent_of_their_mean_size": 16.8}}}, {"quantity": "the energy polarised upwards less downwards, in J/m²", "methods_and_checks": ["Each is a shorted, periodic stack at 0 K, relaxed in r²SCAN+rVV10 in VASP from one domain, with interfaces that the learned potential PET-MAD proposed. The other methods are single points on that structure. The electrodes are strained onto the film, by amounts and in cells that can differ between members. An alloy is one ordered arrangement. A stack with an electrode of pure Fe, Co or Ni has collinear spin, and any other has no spin, even if it's magnetic. These energies have no measured values to be checked against. Faces of nearly the same energy can have very different barriers, and the search can miss a lower one. Between HfO₂, Hf₀.₅Zr₀.₅O₂ and ZrO₂ on one electrode, beyond the usual shift between those films, 30% of the barriers differed by over 0.25 eV (14% of their mean), and the worst by 2.5 eV, which can reverse the change on switching. So such a difference may come from the face that was found, and not from the film or electrode."], "members": [{"member": "1 O removed for each outermost cation", "note": "It has doubts on a distorted electrode.", "r²SCAN+rVV10": 0.63, "PBEsol": 0.67, "LDA": 0.7, "RPBE": 0.53}, {"member": "1/2 O removed for each outermost cation", "note": "It has doubts on a distorted electrode.", "r²SCAN+rVV10": 0.01, "PBEsol": 0.06, "LDA": 0.11, "RPBE": -0.17}, {"member": "1/2 O added for each outermost cation", "note": "The film is reconstructed at the face that the polarisation points towards, which can move a barrier by several tenths of an eV. It has doubts on a distorted electrode and the k-mesh.", "r²SCAN+rVV10": -0.67, "PBEsol": -0.57, "LDA": -0.58, "RPBE": -0.54}, {"member": "1 O added for each outermost cation", "note": "It has doubts on a distorted electrode and the k-mesh.", "r²SCAN+rVV10": -0.34, "PBEsol": -0.3, "LDA": -0.31, "RPBE": -0.26}], "agreement": {"margin": 0.03, "all methods": {"on_each_member's_sign": {"agree": 3, "disagree": 1}, "on_each_pair's_order": {"agree": 6, "disagree": 0}}, "PBEsol against r²SCAN+rVV10": {"on_each_member's_sign": {"agree": 3, "disagree": 0, "too_close_to_tell": 1}, "on_each_pair's_order": {"agree": 6, "disagree": 0}, "mean_difference": 0.0575, "mean_absolute_difference_as_percent_of_the_mean_size": 13.9, "mean_absolute_difference_in_changes_between_members_as_percent_of_their_mean_size": 4.5}, "LDA against r²SCAN+rVV10": {"on_each_member's_sign": {"agree": 3, "disagree": 0, "too_close_to_tell": 1}, "on_each_pair's_order": {"agree": 6, "disagree": 0}, "mean_difference": 0.0725, "mean_absolute_difference_as_percent_of_the_mean_size": 17.6, "mean_absolute_difference_in_changes_between_members_as_percent_of_their_mean_size": 5.4}, "RPBE against r²SCAN+rVV10": {"on_each_member's_sign": {"agree": 3, "disagree": 0, "too_close_to_tell": 1}, "on_each_pair's_order": {"agree": 6, "disagree": 0}, "mean_difference": -0.0175, "mean_absolute_difference_as_percent_of_the_mean_size": 29.7, "mean_absolute_difference_in_changes_between_members_as_percent_of_their_mean_size": 26.1}}}, {"quantity": "the energy of the change, with the film polarised upwards, in eV for each atom or OH added, removed or replaced, against the gases' molecules", "methods_and_checks": ["Each is a shorted, periodic stack at 0 K, relaxed in r²SCAN+rVV10 in VASP from one domain, with interfaces that the learned potential PET-MAD proposed. The other methods are single points on that structure. The electrodes are strained onto the film, by amounts and in cells that can differ between members. An alloy is one ordered arrangement. A stack with an electrode of pure Fe, Co or Ni has collinear spin, and any other has no spin, even if it's magnetic. These energies have no measured values to be checked against. Faces of nearly the same energy can have very different barriers, and the search can miss a lower one. Between HfO₂, Hf₀.₅Zr₀.₅O₂ and ZrO₂ on one electrode, beyond the usual shift between those films, 30% of the barriers differed by over 0.25 eV (14% of their mean), and the worst by 2.5 eV, which can reverse the change on switching. So such a difference may come from the face that was found, and not from the film or electrode."], "members": [{"member": "1 O removed for each outermost cation", "note": "It has doubts on a distorted electrode.", "r²SCAN+rVV10": 3.66, "PBEsol": 3.31, "LDA": 3.73, "RPBE": 2.91}, {"member": "1/2 O removed for each outermost cation", "note": "It has doubts on a distorted electrode.", "r²SCAN+rVV10": 2.72, "PBEsol": 2.43, "LDA": 2.87, "RPBE": 1.97}, {"member": "1/2 O added for each outermost cation", "note": "The film is reconstructed at the face that the polarisation points towards, which can move a barrier by several tenths of an eV. It has doubts on a distorted electrode and the k-mesh.", "r²SCAN+rVV10": -1.72, "PBEsol": -1.55, "LDA": -1.94, "RPBE": -1.06}, {"member": "1 O added for each outermost cation", "note": "It has doubts on a distorted electrode and the k-mesh.", "r²SCAN+rVV10": -0.89, "PBEsol": -0.82, "LDA": -1.2, "RPBE": -0.37}], "agreement": {"margin": 0.05, "all methods": {"on_each_member's_sign": {"agree": 4, "disagree": 0}, "on_each_pair's_order": {"agree": 6, "disagree": 0}}, "PBEsol against r²SCAN+rVV10": {"on_each_member's_sign": {"agree": 4, "disagree": 0}, "on_each_pair's_order": {"agree": 6, "disagree": 0}, "mean_difference": -0.1, "mean_absolute_difference_as_percent_of_the_mean_size": 9.8, "mean_absolute_difference_in_changes_between_members_as_percent_of_their_mean_size": 9.7}, "LDA against r²SCAN+rVV10": {"on_each_member's_sign": {"agree": 4, "disagree": 0}, "on_each_pair's_order": {"agree": 6, "disagree": 0}, "mean_difference": -0.0775, "mean_absolute_difference_as_percent_of_the_mean_size": 8.3, "mean_absolute_difference_in_changes_between_members_as_percent_of_their_mean_size": 8.5}, "RPBE against r²SCAN+rVV10": {"on_each_member's_sign": {"agree": 4, "disagree": 0}, "on_each_pair's_order": {"agree": 6, "disagree": 0}, "mean_difference": -0.08, "mean_absolute_difference_as_percent_of_the_mean_size": 29.8, "mean_absolute_difference_in_changes_between_members_as_percent_of_their_mean_size": 27.8}}}, {"quantity": "the energy of the change, with the film polarised downwards, in eV for each atom or OH added, removed or replaced, against the gases' molecules", "methods_and_checks": ["Each is a shorted, periodic stack at 0 K, relaxed in r²SCAN+rVV10 in VASP from one domain, with interfaces that the learned potential PET-MAD proposed. The other methods are single points on that structure. The electrodes are strained onto the film, by amounts and in cells that can differ between members. An alloy is one ordered arrangement. A stack with an electrode of pure Fe, Co or Ni has collinear spin, and any other has no spin, even if it's magnetic. These energies have no measured values to be checked against. Faces of nearly the same energy can have very different barriers, and the search can miss a lower one. Between HfO₂, Hf₀.₅Zr₀.₅O₂ and ZrO₂ on one electrode, beyond the usual shift between those films, 30% of the barriers differed by over 0.25 eV (14% of their mean), and the worst by 2.5 eV, which can reverse the change on switching. So such a difference may come from the face that was found, and not from the film or electrode."], "members": [{"member": "1 O removed for each outermost cation", "note": "It has doubts on a distorted electrode.", "r²SCAN+rVV10": 3.21, "PBEsol": 2.83, "LDA": 3.24, "RPBE": 2.54}, {"member": "1/2 O removed for each outermost cation", "note": "It has doubts on a distorted electrode.", "r²SCAN+rVV10": 2.71, "PBEsol": 2.35, "LDA": 2.71, "RPBE": 2.21}, {"member": "1/2 O added for each outermost cation", "note": "The film is reconstructed at the face that the polarisation points towards, which can move a barrier by several tenths of an eV. It has doubts on a distorted electrode and the k-mesh.", "r²SCAN+rVV10": -0.77, "PBEsol": -0.74, "LDA": -1.11, "RPBE": -0.3}, {"member": "1 O added for each outermost cation", "note": "It has doubts on a distorted electrode and the k-mesh.", "r²SCAN+rVV10": -0.65, "PBEsol": -0.6, "LDA": -0.98, "RPBE": -0.19}], "agreement": {"margin": 0.05, "all methods": {"on_each_member's_sign": {"agree": 4, "disagree": 0}, "on_each_pair's_order": {"agree": 6, "disagree": 0}}, "PBEsol against r²SCAN+rVV10": {"on_each_member's_sign": {"agree": 4, "disagree": 0}, "on_each_pair's_order": {"agree": 6, "disagree": 0}, "mean_difference": -0.165, "mean_absolute_difference_as_percent_of_the_mean_size": 11.2, "mean_absolute_difference_in_changes_between_members_as_percent_of_their_mean_size": 11.0}, "LDA against r²SCAN+rVV10": {"on_each_member's_sign": {"agree": 4, "disagree": 0}, "on_each_pair's_order": {"agree": 6, "disagree": 0}, "mean_difference": -0.16, "mean_absolute_difference_as_percent_of_the_mean_size": 9.5, "mean_absolute_difference_in_changes_between_members_as_percent_of_their_mean_size": 9.4}, "RPBE against r²SCAN+rVV10": {"on_each_member's_sign": {"agree": 4, "disagree": 0}, "on_each_pair's_order": {"agree": 6, "disagree": 0}, "mean_difference": -0.06, "mean_absolute_difference_as_percent_of_the_mean_size": 28.6, "mean_absolute_difference_in_changes_between_members_as_percent_of_their_mean_size": 28.6}}}]}